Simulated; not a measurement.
{"material": "amorphous Si₄₄B₃₀C₁₈H₈ at 2.402 g/cm³", "family": "covalent amorphous films", "design": {"base": "Si", "second": "H", "second_percent": 8, "third": "C", "third_percent": 18, "fourth": "B", "fourth_percent": 30, "packing": 100}, "nominal_atomic_percent": {"B": 30.0, "C": 18.0, "H": 8.0, "Si": 44.0}, "method": "One cell of this glass, which learned potentials quenched from the melt and DFT then relaxed. One cell's values scatter about the glass's. Springs hindered gas molecules from forming while it was hot, and where there is Si they also hinder any O from bonding to C or H. The density is an input. So fast a quench leaves far more dangling bonds than a real film has, and the composition may really crystallise or unmix. VASP then calculated the cells in r²SCAN+rVV10 at one k-point, without spin. A cell counts as relaxed if no force is over 0.15 eV/Å. A learned potential proposes how the ions follow a strain or a field, and directions in which it slides are pinned. That can leave one cell's modulus a fifth too high. The moduli are Voigt's averages, an upper bound. Neighbours are counted within 0.4 Å of the sum of their covalent radii but not across four-membered rings, and their means are over the atoms other than hydrogen. The mean bond length averages each kind of bond's median, and leaves out bonds to hydrogen. The formation energy is from the elements' crystals and molecules, whose runs had their own cutoff and k-meshes, with no correction. The electrons' responses are plain r²SCAN's. The spectrum is of independent electrons on a finer mesh, with the empty bands raised by HSE06's shift. The index is at 633 nm, from ε∞ in a finite field, with that spectrum's dispersion. A defect's absorption can pull a cell's index below √ε∞.", "check_against_measurements": {"summary": "Against measurements on deposited films, at their measured densities, this method's mean error, and its root-mean-square error in a change, were: Young's modulus 15% high and 31% (9 cases, and 4 with no value); index 31% high and 76% (10 cases, and 7 with no value); dielectric constant κ 4% low and 23% (13 cases, and 1 with no value). Over amorphous materials of all sorts, they were 1% high and 2% for 50 bond lengths, and 1% high and 13% for 53 coordination numbers. The index did no better than predicting no change. No formation energy or thermal conductivity was compared.", "properties": {"Young's modulus": {"bar": "missed, with an error in a change of 31%, against a bar of 22% and 143% for predicting no change", "least_change_taken_as_resolved": "37%"}, "dielectric constant κ": {"bar": "missed, with an error in a change of 23%, against a bar of 15% and 40% for predicting no change", "least_change_taken_as_resolved": "27%"}, "mean bond length": {"bar": "missed, with an error in a change of 2.7% among films, against a bar of 2% and 22% for predicting no change", "least_change_taken_as_resolved": "4%"}, "mean coordination number": {"bar": "missed, with an error in a change of 13% (15% among films), against a bar of 10% and 69% for predicting no change", "least_change_taken_as_resolved": "17%"}}, "failed": {"refractive index": "an error in a change of 76%, against a bar of 3.5% and 18% for predicting no change"}}, "atoms_in_the_cell": {"B": 32, "C": 19, "H": 8, "Si": 47}, "density_g_per_cm3": 2.402, "youngs_modulus_gpa": 160.813, "mean_coordination": 4.122, "mean_bond_length_angstrom": 1.996, "formation_energy_ev_per_atom": 0.304, "pressure_gpa": -1.333, "bulk_modulus_gpa": 102.555, "shear_modulus_gpa": 64.914, "failures": [], "structure_from_the_learned_potential": {"cubic_cell_side_angstrom": 10.956, "positions_angstrom": {"B": [[9.979, 2.755, 5.958], [5.533, 3.68, 9.321], [7.477, 7.327, 7.383], [9.53, 4.476, 2.334], [9.888, 2.207, 3.352], [8.38, 0.435, 8.101], [0.821, 8.521, 8.284], [2.327, 6.288, 7.234], [7.864, 3.698, 7.149], [3.577, 9.685, 3.367], [7.812, 6.914, 9.092], [1.333, 5.287, 2.238], [3.64, 7.845, 9.55], [2.028, 9.183, 7.117], [7.957, 3.403, 4.422], [3.808, 6.13, 1.914], [2.967, 7.823, 6.598], [7.25, 5.103, 0.979], [7.322, 2.898, 2.309], [9.806, 5.838, 5.5], [9.822, 8.814, 9.869], [2.155, 0.233, 9.704], [8.801, 10.839, 4.258], [6.792, 5.541, 2.704], [1.162, 7.345, 1.275], [1.225, 7.633, 6.822], [6.529, 6.74, 1.399], [0.996, 6.73, 8.374], [10.369, 6.598, 3.121], [5.715, 6.958, 3.009], [3.9, 7.078, 7.89], [10.103, 9.879, 0.249]], "C": [[10.471, 9.354, 8.56], [8.023, 8.548, 6.459], [9.424, 1.102, 9.118], [6.409, 4.148, 1.959], [10.799, 2.573, 4.615], [8.729, 3.253, 3.021], [6.456, 8.214, 3.723], [8.898, 5.132, 1.018], [6.266, 10.82, 1.891], [9.678, 6.983, 4.485], [9.252, 7.338, 9.876], [10.916, 5.128, 2.942], [10.628, 7.503, 1.866], [4.973, 7.003, 1.49], [2.287, 6.545, 2.199], [8.462, 2.972, 5.815], [7.539, 7.956, 1.044], [10.626, 2.936, 7.317], [8.785, 9.584, 3.332]], "H": [[7.798, 5.645, 3.347], [9.092, 1.038, 3.775], [10.424, 1.583, 2.47], [1.802, 4.366, 1.6], [3.362, 7.752, 5.464], [0.447, 9.962, 2.786], [10.279, 1.735, 0.444], [6.882, 3.934, 4.472]], "Si": [[2.798, 9.518, 8.873], [2.245, 4.575, 6.079], [9.15, 6.998, 0.739], [9.86, 4.321, 10.53], [4.166, 2.469, 3.463], [0.263, 4.45, 4.697], [2.153, 8.114, 3.309], [2.755, 0.604, 3.562], [5.243, 5.832, 4.634], [1.671, 7.763, 10.221], [4.522, 10.137, 1.544], [6.886, 8.458, 10.276], [4.508, 4.16, 1.762], [1.446, 2.761, 7.374], [5.831, 3.455, 7.364], [7.129, 1.249, 0.894], [3.639, 0.817, 0.039], [8.651, 5.576, 7.172], [10.204, 9.306, 2.139], [4.392, 3.818, 5.402], [1.361, 0.143, 6.891], [7.41, 1.691, 6.817], [2.872, 5.945, 9.228], [10.529, 10.312, 5.313], [3.798, 3.93, 10.306], [0.096, 0.163, 8.826], [7.246, 9.267, 2.344], [9.309, 2.924, 8.609], [9.234, 9.784, 7.208], [6.792, 5.22, 9.965], [5.685, 1.681, 10.044], [5.305, 9.39, 4.571], [6.17, 1.318, 3.174], [6.71, 10.537, 8.929], [6.292, 9.209, 6.862], [1.09, 10.368, 0.3], [10.205, 6.009, 8.938], [6.919, 0.276, 5.053], [1.868, 1.273, 1.531], [8.233, 8.208, 4.575], [1.025, 1.212, 4.888], [9.198, 0.621, 10.877], [2.103, 2.362, 9.573], [4.738, 8.267, 0.146], [0.54, 2.817, 0.33], [0.319, 8.042, 5.05], [5.575, 6.82, 6.809]]}}, "structure_relaxed_by_dft": {"cubic_cell_side_angstrom": 10.956, "positions_angstrom": {"B": [[10.01, 2.837, 6.004], [5.548, 3.664, 9.296], [7.417, 7.293, 7.349], [9.514, 4.454, 2.383], [9.903, 2.202, 3.392], [8.364, 0.438, 8.063], [0.754, 8.559, 8.274], [2.342, 6.355, 7.206], [7.85, 3.668, 7.222], [3.601, 9.661, 3.37], [7.843, 6.787, 9.044], [1.356, 5.236, 2.463], [3.642, 7.878, 9.506], [1.904, 9.226, 7.098], [7.977, 3.444, 4.453], [3.821, 6.144, 2.018], [2.923, 7.934, 6.608], [7.278, 5.041, 0.985], [7.318, 2.937, 2.327], [9.782, 5.825, 5.506], [9.762, 8.8, 9.893], [2.368, 0.353, 9.568], [8.859, 10.837, 4.238], [6.787, 5.54, 2.693], [1.133, 7.207, 1.256], [1.186, 7.646, 6.839], [6.523, 6.718, 1.388], [1.002, 6.795, 8.408], [10.352, 6.6, 3.128], [5.704, 6.957, 2.976], [3.903, 7.115, 7.828], [10.108, 9.878, 0.249]], "C": [[10.387, 9.331, 8.585], [7.949, 8.544, 6.454], [9.332, 1.125, 9.172], [6.373, 4.119, 1.987], [10.815, 2.585, 4.669], [8.714, 3.228, 3.037], [6.448, 8.21, 3.701], [8.911, 5.084, 1.04], [6.251, 10.753, 1.852], [9.667, 6.986, 4.502], [9.222, 7.315, 9.901], [10.866, 5.122, 2.974], [10.631, 7.451, 1.836], [4.969, 6.948, 1.391], [2.263, 6.559, 2.253], [8.516, 3.061, 5.817], [7.543, 7.924, 1.023], [10.602, 3.04, 7.383], [8.816, 9.568, 3.293]], "H": [[7.795, 5.616, 3.333], [9.101, 1.037, 3.728], [10.476, 1.603, 2.506], [1.938, 4.221, 2.147], [3.336, 7.885, 5.456], [0.559, 9.834, 2.782], [10.237, 1.748, 0.511], [6.856, 3.875, 4.479]], "Si": [[2.863, 9.534, 8.77], [2.275, 4.698, 5.983], [9.143, 6.962, 0.762], [9.917, 4.33, 10.566], [4.101, 2.413, 3.388], [0.248, 4.455, 4.722], [2.226, 8.059, 3.492], [2.687, 0.535, 3.54], [5.124, 5.814, 4.507], [1.706, 7.847, 10.272], [4.509, 10.066, 1.501], [6.963, 8.467, 10.232], [4.471, 4.161, 1.761], [1.397, 3.134, 7.466], [5.826, 4.031, 7.346], [7.101, 1.173, 0.857], [3.721, 0.806, 0.067], [8.687, 5.53, 7.249], [10.261, 9.284, 2.128], [4.388, 3.775, 5.317], [1.279, 0.173, 6.943], [7.641, 1.68, 6.691], [2.884, 5.99, 9.177], [10.514, 10.298, 5.341], [3.823, 3.958, 10.312], [10.908, 0.172, 8.815], [7.265, 9.238, 2.328], [9.281, 2.928, 8.667], [9.195, 9.759, 7.187], [6.826, 5.136, 9.977], [5.696, 1.69, 10.015], [5.318, 9.419, 4.594], [6.102, 1.252, 3.08], [6.689, 10.537, 8.855], [6.177, 9.147, 6.835], [1.121, 10.358, 0.036], [10.254, 6.024, 8.986], [6.937, 0.319, 4.972], [1.891, 1.182, 1.462], [8.204, 8.208, 4.562], [1.042, 1.226, 4.952], [9.215, 0.637, 10.939], [2.191, 2.417, 9.501], [4.792, 8.235, 0.071], [0.625, 2.79, 0.257], [0.277, 8.045, 5.076], [5.574, 6.452, 6.855]]}}, "run_times": ["melt and quenches on learned NEPs in LAMMPS, and an anneal on PET-MAD-S 1.6, 6 runs (105 to 106 atoms): 3,027 to 5,279 s each on 4 vCPUs (AMD EPYC, Intel Xeon).", "r²SCAN+rVV10 relaxation in VASP, 6 runs (105 to 106 atoms): 534 to 1,345 s each on 16 vCPUs (AMD EPYC).", "r²SCAN response to a field in VASP, 4 runs (105 to 106 atoms): 1,145 to 2,330 s each on 16 vCPUs (AMD EPYC, Intel Xeon).", "r²SCAN+rVV10 force constants in VASP, 4 runs (105 to 106 atoms): 357 to 718 s each on 16 vCPUs (AMD EPYC).", "r²SCAN+rVV10 elastic constants in VASP, 6 runs (105 to 106 atoms): 835 to 1,280 s each on 16 vCPUs (AMD EPYC, Intel Xeon).", "HSE06 levels in VASP, 4 runs (105 to 106 atoms): 69 to 87 s each on 16 vCPUs (AMD EPYC, Intel Xeon).", "r²SCAN optical spectrum in VASP, 4 runs (105 to 106 atoms): 278 to 490 s each on 16 vCPUs (AMD EPYC)."]}